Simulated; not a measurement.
{"formula": "Cr2CoRu", "space_group": "Immm", "property": "relaxed structure and formation energy", "method": {"name": "r²SCAN", "program": "dft", "known_error": "On magnetic metals in our tests, it missed measured formation enthalpies by 0.08 eV per atom and volumes by 2% on average. Its competing phases and elements may have used any of our builds. Put on one zero, their energies agreed within 0.13 meV per atom in nine of ten, but about one magnetic run in fifty ended in another state."}, "notes": ["A learned potential took the relaxation's first steps, and DFT finished it. No distortion of lower symmetry was looked for, except any that an order of spins or orbitals brings, so the crystal may be unstable against one.", "The hull is built from a list of measured and predicted phases of these elements, in the same method. Most of those were relaxed by a learned potential and then loosely by DFT, which in a few left the potential's cell as it was.", "In our tests the cohesive energies of 22 transition metals missed by 0.4 eV per atom on average, and a compound carries its elements' errors in proportion.", "The states at the Fermi level are averaged over about 0.1 eV.", "Our list of phases has no other structure of this formula, so none was compared.", "r²SCAN puts the magnetic metals Cr, Fe and Co too low in energy beside many of their compounds, so one that has been made can seem unstable, most of all where that element is among its competing phases. In our tests, the formation energies of CoSb, Co₂P, Zr₂Co, HfCo₂, FeGe, FeSi and Cr₃Si lay about 0.1 to 0.2 eV per atom above measured ones, but those of Pt's alloys with Cr or Fe (CrPt₃, FePt, FePt₃ and Fe₃Pt) lay about as far below.", "The calculation leaves out spin–orbit coupling, which is strong on Ru, and can change or remove the moments, and with them the order and any gap.", "r²SCAN can give a metal moments that are too large, or that the real one lacks, and can choose the wrong order.", "r²SCAN's large moments on Cr made several metals' volumes over 5% too large in our tests."], "values": {"formation_energy_eV_per_atom": 0.126, "energy_above_hull_meV_per_atom": 126, "cohesive_energy_eV_per_atom": 4.37, "band_gap_eV": 0.0, "states_at_fermi_level_per_eV_per_atom": 0.93, "unenhanced_sommerfeld_coefficient_mJ_per_K2_per_mol_of_atoms": 2.19, "density_g_per_cm3": 8.53, "volume_Å3_per_atom": 12.84, "magnetic_order": "antiferromagnetic", "kind_of_order_is_decided_in_this_method": true, "net_moment_μB_per_formula_unit": 0.0, "dimensions_of_bonding": 3, "is_polar": false, "nearest_neighbours_Å": {"Co–Ru": 2.54, "Cr–Cr": 2.54}, "neighbours": {"Cr": "6 Cr (4 at 2.54 and 2 at 2.98 Å), 4 Ru (2 at 2.56 and 2 at 2.95 Å) and 4 Co (2 at 2.59 and 2 at 2.92 Å)", "Co": "4 Ru at 2.54 Å, 8 Cr (4 at 2.59 and 4 at 2.92 Å) and 2 Co at 2.98 Å", "Ru": "4 Co at 2.54 Å, 8 Cr (4 at 2.56 and 4 at 2.95 Å) and 2 Ru at 2.98 Å"}, "lowest_mixture_of_other_formulas": [{"formula": "Cr", "share_of_atoms": 0.5}, {"formula": "Co", "share_of_atoms": 0.25}, {"formula": "Ru", "share_of_atoms": 0.25}], "energy_above_that_mixture_meV_per_atom": 126}, "structure": {"cell": {"a": 2.983, "b": 4.104, "c": 8.394}, "sites": [["Cr", "4i", 0, 0, 0.2521], ["Co", "2b", 0, 0.5, 0.5], ["Ru", "2d", 0.5, 0, 0.5]], "relaxed_in": "r²SCAN", "before_relaxation": {"source": "a calculated one from the Alexandria database", "space_group": "I4/mmm", "cell": {"a": 3.643, "c": 7.199}, "sites": [["Cr", "4d", 0, 0.5, 0.25], ["Co", "2a", 0, 0, 0], ["Ru", "2b", 0, 0, 0.5]]}}, "notes_on_the_results": {"notes": ["The crystal's relaxation began in space group I4/mmm with 4 atoms in the primitive cell, and didn't keep that symmetry.", "The formation energy is relative to antiferromagnetic bcc Cr, ferromagnetic fcc Co (lower in r²SCAN than its usual form) and hcp Ru."]}, "run_times": {"relaxation_and_ground_state": ["The learned potential PET-OMat, first guess at the structure, which DFT may not use (4 atoms): 8 s on 4 vCPUs (Intel Xeon).", "r²SCAN single point, 3 runs (4 atoms, spin-polarised): from 27 s (864 k-points, light settings) to 2.1 min (972 k-points, light settings) on 4 vCPUs (Intel Xeon), summing to 3.3 min.", "r²SCAN single point (8 atoms, 512 k-points, spin-polarised, light settings): 1.9 min on 16 vCPUs (Intel Xeon).", "r²SCAN relaxation, 4 runs (4 atoms, spin-polarised): from 16 s (800 k-points, 5 steps) to 44 s (864 k-points, 10 steps) on 4 vCPUs (Intel Xeon), summing to 1.7 min.", "r²SCAN relaxation, 10 runs (spin-polarised): from 11 s (8 atoms, 378 k-points, 4 steps) to 61 s (8 atoms, 384 k-points, 14 steps) on 16 vCPUs (Intel Xeon), summing to 5.1 min.", "r²SCAN single point, 26 runs: from 6 s (4 atoms, 972 k-points, light settings) to 71 s (8 atoms, 512 k-points, spin-polarised, light settings) on 4 vCPUs (Intel Xeon), summing to 7.9 min.", "r²SCAN single point, 6 runs (8 atoms, spin-polarised): from 10 s (840 k-points) to 23 s (900 k-points) on 16 vCPUs (Intel Xeon), summing to 82 s.", "r²SCAN relaxation, with its SCF unconverged (4 atoms, 864 k-points, spin-polarised): 2.2 min on 4 vCPUs (Intel Xeon).", "r²SCAN relaxation (4 atoms, 864 k-points, spin-polarised, 9 steps): 2.0 min on 16 vCPUs (AMD EPYC).", "r²SCAN single point with band energies (8 atoms, 840 k-points, bands at 350 k-points, spin-polarised): 34 s on 16 vCPUs (Intel Xeon).", "Together these used 3.9 vCPU-hours."]}}